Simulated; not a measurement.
{"formula": "CaSc2S4", "space_group": "Pnma", "property": "self-trapping of a carrier as a small polaron", "of": {"carrier": "hole"}, "method": {"name": "r²SCAN supercell at one k-point, searched from several distortions in PBEsol, with the carrier's self-interaction avoided by taking its energy from an orbital of the distorted, neutral cell and its forces from a run with a twentieth of it, and corrected for the cell's size", "program": "VASP 6.6.1, with our DFT code for the permittivities, and pydefect 0.10.1 for the correction", "known_error": "In 34 cases in oxides and halides, of which only three were free holes, it agreed with measurement on whether a carrier traps itself."}, "notes": ["A starting distortion around a single atom was calculated for S, and for no other element. A lower state may have been missed, since the starting structures covered three of the four sites of S.", "Only a few of the crystal's bonds and sites were distorted, so a trap elsewhere isn't ruled out.", "The remaining notes are on the crystal's structure and ground state.", "The gap in r²SCAN is typically 20 to 30% too narrow, by our tests."], "values": {"trapping_energy_eV": 0.0}, "structure": {"cell": {"a": 11.541, "b": 3.735, "c": 13.491}, "sites": [["Ca", "4c", 0.2399, 0.25, 0.1668], ["Sc", "4c", 0.0574, 0.25, 0.3879], ["Sc", "4c", 0.0857, 0.25, 0.9033], ["S", "4c", 0.0916, 0.25, 0.5748], ["S", "4c", 0.298, 0.25, 0.831], ["S", "4c", 0.3747, 0.25, 0.533], ["S", "4c", 0.4668, 0.25, 0.285]], "relaxed_in": "r²SCAN", "starting_structure": "a measured one from the Crystallography Open Database"}, "ground_state": {"method": "r²SCAN", "program": "our DFT code", "energy_above_hull_meV_per_atom": 0, "magnetic_order": "none"}, "notes_on_the_results": {"notes": ["The supercell has 84 atoms, and its images lie 11.2 Å apart. In that cell, at one mean-value k-point, away from Γ, VASP relaxed five starting distortions with PBEsol, and then with r²SCAN the two lowest that stayed localised and the likeliest that didn't. In r²SCAN, at that k-point, the undistorted cell's highest filled orbital is 92% on S and 8% on Sc, counting only what lies within spheres about the atoms.", "No self-trapped hole was found. Held on and around one S (one with 2 Ca and 3 Sc neighbours), it costs 0.20 eV more than a free hole at the valence-band top, and is on the verge of spreading out. So the trapping energy is given as 0. A large polaron, wider than the cell, isn't ruled out."]}, "run_times": {"this_property": ["Our DFT code, r²SCAN single point (28 atoms, 20 k-points): 19 s on 4 vCPUs (Intel Xeon 6975P-C).", "Our DFT code, r²SCAN DFPT Γ-point phonons, permittivity and Born charges with their ground state (28 atoms, 24 k-points, further k-points of its own for the field's response): 3.0 min on 16 vCPUs (AMD EPYC).", "pydefect, finite-size charge corrections, 7 runs: 2 to 6 s each on 4 vCPUs (Intel Xeon), summing to 25 s."]}}